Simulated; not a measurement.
{"formula": "FePd2Au3", "space_group": "P-1", "property": "Bader charges", "method": {"name": "r²SCAN, with Bader's analysis of the density", "program": "our DFT code", "known_error": "In our tests on over 100 crystals, our DFT code's and VASP's mean charges of an element differed by 0.01 e in the median, and by about 0.3 e at most, in perchlorates, where our DFT code's match a calculation with all the electrons."}, "notes": ["Sites are numbered by element in the order of the structure's list, and are given only where an element's atoms differ by 0.05 e or more.", "A Bader charge is not an oxidation state: in a salt it's usually smaller, and in an alloy it also counts how the atoms share the space.", "Our own script averages the atoms' charges, and gives any maximum of the density on a bond between two like atoms of a non-metal or metalloid to those atoms.", "Electrons between the atoms, as in an electride, count as an atom's unless the density has a maximum there.", "The values leave out spin–orbit coupling.", "The remaining notes are on the crystal's structure and ground state.", "r²SCAN puts the magnetic metals Cr, Fe and Co too low in energy beside many of their compounds, so one that has been made can seem unstable, most of all where that element is among its competing phases.", "r²SCAN can give a metal moments that are too large, or that the real one lacks, and can choose the wrong order."], "caution": "The crystal's structure or ground state is in some doubt; see the notes after the results.", "structure": {"cell": {"a": 4.891, "b": 6.295, "c": 6.351, "alpha": 83.28, "beta": 81.8, "gamma": 81.7}, "sites": [["Fe", "2i", 0.1177, 0.3003, 0.4634], ["Pd", "2i", 0.1239, 0.6201, 0.1414], ["Pd", "2i", 0.3745, 0.8766, 0.3812], ["Au", "2i", 0.1191, 0.9637, 0.7832], ["Au", "2i", 0.368, 0.5424, 0.7042], ["Au", "2i", 0.3739, 0.2114, 0.0457]], "relaxed_in": "r²SCAN", "starting_structure": "a calculated one from the Alexandria database"}, "values": {"mean_charges_e": {"Fe": 0.85, "Pd": -0.09, "Au": -0.22}, "charges_of_unlike_sites_e": {"Au1": -0.22, "Au2": -0.28, "Au3": -0.15}, "mean_basin_volumes_Å3": {"Fe": 11.0, "Pd": 15.6, "Au": 17.7}}, "ground_state": {"method": "r²SCAN", "program": "our DFT code", "energy_above_hull_meV_per_atom": 32, "magnetic_order": "antiferromagnetic", "kind_of_order_is_decided_in_this_method": false}, "notes_on_the_results": {"notes": ["The remaining notes are on the crystal's structure and ground state.", "The magnetic order is undecided, since the lowest states are too close to rank with confidence."]}, "run_times": {"this_property": ["Our DFT code, r²SCAN single point with Bader charges (24 atoms, 240 k-points, spin-polarised): 2.1 min on 16 vCPUs (AMD EPYC)."]}}